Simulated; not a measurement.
{"formula": "La4ZrP5", "space_group": "I4", "property": "relaxed structure and formation energy", "method": {"name": "r²SCAN+rVV10", "program": "dft"}, "notes": ["A learned potential took the relaxation's first steps, and DFT finished it. No distortion of lower symmetry was looked for, except any that an order of spins or orbitals brings, so the crystal may be unstable against one.", "The hull is built from a list of measured and predicted phases of these elements, in the same method. Most of those were relaxed by a learned potential and then loosely by DFT, which in a few left the potential's cell as it was.", "In our tests the cohesive energies of 22 transition metals missed by 0.4 eV per atom on average, and a compound carries its elements' errors in proportion.", "The states at the Fermi level are averaged over about 0.1 eV.", "A label such as P1 counts that element's sites, in the structure's order.", "Our list of phases has no other structure of this formula, so none was compared."], "values": {"formation_energy_eV_per_atom": -1.709, "energy_above_hull_meV_per_atom": 61, "cohesive_energy_eV_per_atom": 5.77, "band_gap_eV": 0.0, "states_at_fermi_level_per_eV_per_atom": 0.23, "unenhanced_sommerfeld_coefficient_mJ_per_K2_per_mol_of_atoms": 0.54, "density_g_per_cm3": 5.23, "volume_Å3_per_atom": 25.46, "magnetic_order": "none", "dimensions_of_bonding": 3, "is_polar": true, "nearest_neighbours_Å": {"Zr–P": 2.74, "La–P": 2.92}, "neighbours": {"La": "6 P at 2.92 to 3.10 Å [LaP₆ octahedron, angles 82 to 94°]", "Zr": "6 P (4 at 2.74, 1 at 2.76 and 1 at 3.16 Å) [ZrP₆ octahedron, uneven bonds]", "P1": "2 Zr at 2.76 and 3.16 Å and 4 La at 2.92 Å", "P2": "1 Zr at 2.74 Å and 5 La (2 at 2.96, 2 at 2.97 and 1 at 3.10 Å)"}, "lowest_mixture_of_other_formulas": [{"formula": "LaP", "space_group": "Fm-3m", "share_of_atoms": 0.8, "formation_energy_eV_per_atom": -1.819, "structure_is_from": "the Materials Project"}, {"formula": "ZrP", "space_group": "P6_3/mmc", "share_of_atoms": 0.2, "formation_energy_eV_per_atom": -1.574, "structure_is_from": "the Materials Project"}], "energy_above_that_mixture_meV_per_atom": 61}, "structure": {"cell": {"a": 9.275, "c": 5.919}, "sites": [["La", "8c", 0.0966, 0.2996, 0], ["Zr", "2a", 0, 0, 0.4827], ["P", "2a", 0, 0, 0.0172], ["P", "8c", 0.0937, 0.28, 0.4992]], "relaxed_in": "r²SCAN+rVV10", "before_relaxation": {"source": "a calculated one from the Alexandria database", "space_group": "I4", "cell": {"a": 9.28, "c": 5.915}, "sites": [["La", "8c", 0.0966, 0.2995, 0], ["Zr", "2a", 0, 0, 0.4857], ["P", "2a", 0, 0, 0.0141], ["P", "8c", 0.094, 0.2808, 0.4993]]}}, "notes_on_the_results": {"notes": ["Through its 6 P, La shares edges with 9 La and 3 Zr, and corners with 5 La (La–P–La 172 to 176°) and 1 Zr. Through its 6 P, Zr shares edges with 12 La, and corners with 4 La and 2 Zr (Zr–P–Zr 180°).", "The formation energy is relative to double hcp La, ω-Zr (lower in r²SCAN+rVV10 than its usual form) and black P (measured enthalpies usually start from red P or else from white P, which lies higher).", "No lower state came from starting with parallel spins."], "on_the_method": {"known_error": "On compounds with a large volume per atom in our tests, it missed measured formation enthalpies by 0.06 eV per atom and volumes by 1.7% on average. Its competing phases and elements may have used any of our builds. Put on one zero, their energies agreed within 0.13 meV per atom in nine of ten, but about one magnetic run in fifty ended in another state."}}, "run_times": {"relaxation_and_ground_state": ["The learned potential PET-MAD, first guess at the structure, which DFT may not use (10 atoms): 10 s on 4 vCPUs (Intel Xeon).", "r²SCAN+rVV10 single point, 2 runs (10 atoms): 14 s (32 k-points, spin-polarised) and 16 s (160 k-points, light settings) on 4 vCPUs (AMD EPYC).", "r²SCAN+rVV10 single point, 3 runs (10 atoms): from 9 s (160 k-points, spin-polarised, light settings) to 11 s (360 k-points) on 16 vCPUs (AMD EPYC), summing to 30 s.", "r²SCAN+rVV10 relaxation (10 atoms, 160 k-points, 5 steps): 12 s on 16 vCPUs (AMD EPYC).", "r²SCAN+rVV10 single point with band energies (10 atoms, 180 k-points, bands at 125 k-points): 14 s on 16 vCPUs (AMD EPYC).", "Together these used 18 vCPU-minutes."]}}